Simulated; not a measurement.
{"material": "amorphous SiO₂/largely crystalline HfO₂ with an oxide layer of 50% Ge and 50% Rb, at 3.6×10¹⁴ cations/cm²", "family": "thinner and thicker dipole layers between amorphous silica and largely crystalline hafnia", "design": {"dopant": "Rb", "codopant": "Ge", "share": 50, "cations": 4}, "added_cations_1e14_per_cm2": {"Ge": 1.81, "Rb": 1.81}, "method": "Learned potentials made this structure. NEP89 quenched the two films, and PET-MAD relaxed them, and then, with every mass set to 25 u, melted the middle of the stack at 5000 K, held it at 3200 K for 4.5 ps, cooled it to 1400 K in 9 ps and then to 100 K, and relaxed it. r²SCAN at 500 eV (PAW, Γ point, dipole correction) then relaxed it for up to 12 steps, towards 0.12 eV/Å. Atoms tagged 0 stayed where the potentials put them, and those tagged 2 moved as one body. The undoped stacks' and crystalline oxides' values were calculated beforehand in the DFT code, with the same PAW files. A threshold shift is the vacuum step of a blank, which is the same stack with a layer of HfO₂, less this stack's. The blank's layer has as many cations as this one. What HSE06 adds to the blank is taken from a blank with eight. No cell was tested for whether bonds still join the silica to the hafnia.", "check_against_measurements": "At this dose the method failed its check. With La, Al and Y, mean shifts from the blank were 0.165 V off, where predicting no shift gives 0.166, though the three came out in the measured order. From the stack with no layer, which wasn't the check's zero, they were 0.05 V off. The measured values were interpolated or scaled from other doses, and the other elements and quantities are unchecked at this one. No measured shift was compared for Ge. No measured shift was compared for Rb.", "limits": "There is no silicon channel, gate metal or fixed charge, and the layer was put at the interface by hand. The potentials have no explicit long-range electrostatics. PET-MAD's energies favour large dipoles more than r²SCAN's do, so it probably exaggerates differences between layers. The slab's free faces can set its gap. The melt's height is fixed by an assumed volume for each oxide, which the added thickness mostly repeats.", "note": "This is one small glass. Its step scatters from glass to glass by 0.6 to 1.2 V, depending on the layer, so only the mean of many is a prediction. A state's shares are as the DFT code divides it among the atoms, and another division would give other shares.", "zero_of_the_shifts": "The blank only adds HfO₂ to HfO₂, which should shift nothing, yet its vacuum step lies 0.21 ± 0.05 V from that of the stack with no layer, for an unknown cause. So the zero of these shifts is unsure by about that much, and those from the blank were mostly more negative than the measured ones.", "threshold_shift_of_all_cells_V": {"mean": -0.811, "standard_error": 0.086, "cells": 125, "mean_from_the_stack_with_no_layer": -0.596}, "r2SCAN": {"vacuum_step_hafnia_less_silica_eV": -1.427, "slab_gap_eV": 3.217, "highest_filled_state_shares": {"O": 0.93, "Si": 0.06, "Hf": 0.0, "Rb": 0.01, "Ge": 0.0}, "lowest_empty_state_shares": {"O": 0.39, "Si": 0.0, "Hf": 0.61, "Rb": 0.0, "Ge": 0.0}, "threshold_shift_V": -0.211, "largest_force_left_eV_per_angstrom": 0.461, "dopants": {"Ge": {"effective_coordination_number": 3.98, "oxygen_bond_angstrom": 1.753, "share_of_its_oxygens_on_Si": 0.5, "share_of_its_oxygens_on_Hf": 0.5}, "Rb": {"effective_coordination_number": 7.34, "oxygen_bond_angstrom": 3.201, "share_of_its_oxygens_on_Si": 0.93, "share_of_its_oxygens_on_Hf": 0.2}}, "Si_O_Si_bridges": 44, "oxygens_on_one_Si": 8, "O_O_bonds": 0}, "HSE06_on_that_structure": {"vacuum_step_hafnia_less_silica_eV": -1.556, "slab_gap_eV": 4.295}, "structure_from_the_learned_potentials": {"cell_angstrom": [10.5, 10.5, 28.0], "elements": "O O Si O Si O Si O O O O Si O Si O O Si O O O O O O Si O O O O Si O O O Si Si Si O O Si O O Si O Si O O Si Si O O Si O Si Si O Si Si O O O O O O O O O O O Si O O Si Si O O Hf Hf O O O Hf Hf O O O O Hf Hf O Hf O Hf Hf O O O O O O O Hf Hf O O O O O O O O O Hf Hf O O O Hf Hf O O Hf O Hf O O O O Hf O Hf Hf O Hf Hf O O O O O Hf O Hf O O O O O Rb Ge O Rb O Ge O", "tags": "000011001110110101010000001100001000010110110011101011110100011001001010111221221112122122212111212211112111122112121222212221112221122212121221111111111", "positions_angstrom": [[2.664, 7.051, 7.504], [5.564, 3.476, 7.975], [6.219, 0.589, 7.005], [2.446, 10.055, 8.915], [2.269, 3.237, 14.244], [8.965, 1.798, 10.273], [6.163, 3.412, 6.474], [1.375, 8.033, 5.471], [8.561, 9.638, 12.236], [6.97, 6.647, 10.084], [10.235, 7.674, 11.905], [8.824, 4.387, 7.292], [5.202, 6.028, 11.748], [4.549, 4.55, 11.588], [7.292, 1.156, 8.117], [0.515, 5.336, 11.181], [5.41, 6.345, 5.981], [4.287, 7.262, 9.748], [6.736, 7.254, 5.672], [0.2, 9.792, 10.361], [0.376, 8.959, 7.722], [8.032, 5.595, 7.972], [9.531, 3.603, 8.533], [0.558, 3.048, 8.555], [3.46, 4.846, 8.553], [6.916, 9.828, 6.27], [5.157, 3.832, 12.89], [4.8, 3.501, 10.364], [0.179, 8.973, 6.124], [4.008, 6.889, 5.287], [3.392, 2.081, 8.575], [5.607, 4.732, 5.657], [1.522, 4.09, 11.353], [7.649, 8.38, 6.462], [3.836, 6.4, 8.431], [9.908, 4.815, 6.152], [5.872, 1.86, 6.008], [10.142, 9.295, 11.832], [5.21, 6.528, 7.58], [1.439, 7.643, 9.859], [3.874, 0.671, 15.078], [7.77, 8.082, 8.073], [5.606, 7.193, 10.722], [9.562, 6.803, 9.566], [9.162, 8.438, 5.825], [3.307, 0.58, 7.953], [8.092, 6.818, 8.964], [0.744, 9.809, 12.898], [1.487, 3.283, 12.772], [0.934, 4.253, 6.046], [2.966, 4.818, 11.431], [4.21, 3.451, 8.839], [7.84, 0.931, 9.665], [6.616, 0.7, 11.009], [1.102, 9.117, 9.172], [7.264, 9.697, 11.187], [0.987, 2.714, 5.425], [8.017, 9.749, 9.763], [1.383, 4.032, 7.576], [1.86, 5.415, 5.413], [4.829, 0.07, 7.701], [1.267, 3.126, 10.05], [3.028, 9.869, 14.551], [2.594, 0.757, 6.498], [7.766, 3.491, 6.493], [0.489, 0.169, 15.393], [0.278, 0.039, 5.617], [2.464, 6.873, 5.884], [6.026, 8.626, 11.406], [0.528, 1.597, 7.806], [0.242, 6.818, 10.64], [1.073, 1.298, 6.276], [5.671, 6.205, 14.849], [7.491, 5.164, 16.819], [8.752, 5.258, 18.514], [2.264, 8.698, 22.292], [0.794, 8.701, 20.899], [4.883, 5.301, 17.189], [8.765, 8.709, 20.692], [2.266, 1.696, 22.292], [8.386, 8.631, 18.565], [9.715, 10.455, 19.082], [4.627, 6.954, 19.174], [1.119, 10.449, 22.713], [1.115, 7.83, 15.231], [2.265, 5.194, 22.29], [10.182, 3.447, 21.177], [3.799, 1.048, 16.688], [7.519, 5.2, 22.276], [3.563, 6.947, 22.662], [4.928, 6.948, 21.186], [3.367, 1.778, 18.519], [3.562, 10.447, 22.667], [5.774, 3.36, 15.378], [9.553, 1.782, 17.123], [7.14, 8.721, 16.668], [8.765, 1.698, 20.694], [7.562, 3.529, 18.808], [0.797, 5.197, 20.894], [4.926, 10.448, 21.189], [3.55, 5.235, 18.624], [7.375, 6.9, 18.552], [4.42, 10.434, 18.917], [2.404, 3.699, 18.02], [3.511, 8.702, 20.706], [6.626, 1.67, 17.282], [9.73, 8.711, 17.07], [4.736, 3.339, 18.956], [5.435, 0.237, 15.042], [6.041, 8.699, 20.893], [4.929, 3.447, 21.186], [0.554, 3.284, 17.291], [10.067, 3.589, 19.073], [6.043, 1.696, 20.9], [2.312, 6.698, 18.079], [10.184, 6.948, 21.175], [3.459, 8.52, 18.563], [8.816, 6.952, 22.644], [6.372, 10.446, 22.711], [7.518, 8.7, 22.278], [8.769, 5.2, 20.691], [6.193, 6.884, 16.693], [1.118, 3.448, 22.713], [8.814, 10.451, 22.655], [3.515, 1.695, 20.706], [1.471, 1.45, 18.14], [0.304, 0.009, 17.338], [1.168, 3.129, 15.396], [7.52, 1.697, 22.282], [10.18, 10.451, 21.179], [3.563, 3.444, 22.662], [5.837, 10.244, 17.041], [8.242, 1.587, 18.644], [6.043, 5.2, 20.892], [6.374, 3.452, 22.707], [1.121, 6.946, 22.708], [4.671, 8.461, 17.006], [8.813, 3.45, 22.648], [0.623, 7.227, 17.098], [3.515, 5.194, 20.706], [6.178, 3.669, 17.304], [0.797, 1.699, 20.897], [6.374, 6.95, 22.706], [7.197, 10.279, 18.717], [9.958, 6.999, 19.008], [3.27, 1.916, 14.2], [7.762, 1.813, 13.649], [1.316, 9.422, 14.528], [3.207, 4.548, 14.568], [3.747, 0.581, 11.57], [1.716, 9.12, 17.789], [4.987, 4.627, 14.489], [10.342, 5.283, 17.059]]}, "structure_after_r2SCAN": {"cell_angstrom": [10.5, 10.5, 28.0], "elements": "O O Si O Si O Si O O O O Si O Si O O Si O O O O O O Si O O O O Si O O O Si Si Si O O Si O O Si O Si O O Si Si O O Si O Si Si O Si Si O O O O O O O O O O O Si O O Si Si O O Hf Hf O O O Hf Hf O O O O Hf Hf O Hf O Hf Hf O O O O O O O Hf Hf O O O O O O O O O Hf Hf O O O Hf Hf O O Hf O Hf O O O O Hf O Hf Hf O Hf Hf O O O O O Hf O Hf O O O O O Rb Ge O Rb O Ge O", "tags": "000011001110110101010000001100001000010110110011101011110100011001001010111221221112122122212111212211112111122112121222212221112221122212121221111111111", "positions_angstrom": [[2.664, 7.051, 7.504], [5.564, 3.476, 7.975], [6.219, 0.589, 7.005], [2.446, 10.055, 8.915], [1.565, 3.278, 14.307], [8.864, 1.802, 10.352], [6.163, 3.412, 6.474], [1.375, 8.033, 5.471], [8.397, 9.578, 12.197], [6.936, 6.642, 10.096], [10.19, 7.703, 11.887], [8.824, 4.387, 7.292], [5.108, 5.96, 11.723], [4.369, 4.516, 11.635], [7.292, 1.156, 8.117], [0.38, 5.358, 11.076], [5.41, 6.345, 5.981], [4.248, 7.261, 9.746], [6.736, 7.254, 5.672], [0.144, 9.811, 10.346], [0.376, 8.959, 7.722], [8.032, 5.595, 7.972], [9.531, 3.603, 8.533], [0.558, 3.048, 8.555], [3.46, 4.846, 8.553], [6.916, 9.828, 6.27], [4.743, 3.836, 13.038], [4.724, 3.51, 10.399], [0.179, 8.973, 6.124], [4.008, 6.889, 5.287], [3.392, 2.081, 8.575], [5.607, 4.732, 5.657], [1.318, 4.089, 11.348], [7.649, 8.38, 6.462], [3.836, 6.4, 8.431], [9.908, 4.815, 6.152], [5.872, 1.86, 6.008], [9.982, 9.313, 11.779], [5.21, 6.528, 7.58], [1.42, 7.674, 9.862], [3.056, 0.732, 15.274], [7.77, 8.082, 8.073], [5.55, 7.141, 10.73], [9.525, 6.895, 9.531], [9.162, 8.438, 5.825], [3.307, 0.58, 7.953], [8.052, 6.816, 8.963], [0.401, 9.93, 12.958], [0.957, 3.339, 12.749], [0.934, 4.253, 6.046], [2.781, 4.741, 11.484], [4.21, 3.451, 8.839], [7.773, 0.926, 9.68], [6.49, 0.678, 10.943], [1.085, 9.146, 9.174], [7.129, 9.676, 11.148], [0.987, 2.714, 5.425], [7.939, 9.743, 9.753], [1.383, 4.032, 7.576], [1.86, 5.415, 5.413], [4.829, 0.07, 7.701], [1.2, 3.089, 10.062], [2.215, 9.889, 14.943], [2.594, 0.757, 6.498], [7.766, 3.491, 6.493], [-0.462, 0.158, 15.403], [0.278, 0.039, 5.617], [2.464, 6.873, 5.884], [5.918, 8.59, 11.412], [0.528, 1.597, 7.806], [0.193, 6.869, 10.606], [1.073, 1.298, 6.276], [4.863, 6.22, 14.968], [6.535, 5.176, 16.963], [7.803, 5.272, 18.608], [1.246, 8.723, 22.395], [-0.224, 8.726, 21.002], [3.922, 5.343, 17.313], [7.747, 8.734, 20.794], [1.248, 1.721, 22.394], [7.43, 8.65, 18.662], [8.779, 10.49, 19.157], [3.628, 6.983, 19.28], [0.101, 10.474, 22.816], [0.233, 7.866, 15.32], [1.248, 5.219, 22.392], [9.164, 3.472, 21.279], [2.957, 1.191, 16.849], [6.501, 5.225, 22.379], [2.546, 6.972, 22.765], [3.91, 6.974, 21.289], [2.371, 1.828, 18.646], [2.544, 10.472, 22.77], [4.813, 3.337, 15.586], [8.616, 1.818, 17.16], [6.199, 8.739, 16.844], [7.747, 1.724, 20.797], [6.605, 3.567, 18.965], [-0.221, 5.222, 20.996], [3.908, 10.473, 21.292], [2.562, 5.276, 18.72], [6.41, 6.914, 18.689], [3.431, 10.465, 19.043], [1.412, 3.734, 18.125], [2.493, 8.727, 20.809], [5.7, 1.707, 17.47], [8.766, 8.729, 17.142], [3.736, 3.388, 19.084], [4.591, 0.254, 15.237], [5.023, 8.725, 20.996], [3.912, 3.472, 21.289], [-0.389, 3.314, 17.31], [9.11, 3.575, 19.13], [5.025, 1.722, 21.002], [1.324, 6.742, 18.192], [9.166, 6.974, 21.278], [2.468, 8.556, 18.661], [7.798, 6.977, 22.747], [5.355, 10.471, 22.814], [6.5, 8.725, 22.381], [7.751, 5.226, 20.794], [5.239, 6.918, 16.847], [0.1, 3.474, 22.816], [7.796, 10.476, 22.758], [2.497, 1.72, 20.808], [0.518, 1.473, 18.133], [-0.682, 0.032, 17.373], [0.372, 3.203, 15.391], [6.502, 1.722, 22.385], [9.162, 10.476, 21.282], [2.545, 3.469, 22.765], [4.915, 10.285, 17.231], [7.325, 1.642, 18.736], [5.025, 5.225, 20.995], [5.356, 3.477, 22.81], [0.103, 6.971, 22.81], [3.73, 8.499, 17.156], [7.795, 3.475, 22.75], [-0.334, 7.265, 17.166], [2.497, 5.22, 20.809], [5.212, 3.693, 17.477], [-0.221, 1.725, 21.0], [5.357, 6.975, 22.809], [6.267, 10.313, 18.876], [8.987, 7.028, 19.1], [2.501, 1.917, 14.301], [8.701, 1.932, 13.191], [0.547, 9.46, 14.66], [2.501, 4.582, 14.548], [3.805, 0.574, 11.872], [0.743, 9.158, 17.837], [4.274, 4.62, 14.578], [9.394, 5.303, 17.136]]}, "run_times": ["melt and quench of 2 cells with the learned potential PET-MAD, 64 runs (153 atoms): 1,929 to 5,661 s each on 4 vCPUs (AMD EPYC, Intel Xeon).", "r²SCAN relaxation, 128 runs (153 atoms): 96 to 841 s each on 16 vCPUs (AMD EPYC, Intel Xeon).", "HSE06 single point, 4 runs (153 atoms): 446 to 728 s each on 16 vCPUs (AMD EPYC, Intel Xeon)."]}